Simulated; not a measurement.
{"formula": "Zn3BeTe4", "space_group": "I-42m", "property": "point defect", "of": {"defect": "Zn on Te's site"}, "method": {"name": "HSE06 supercell at one k-point, with the atoms held where r²SCAN+rVV10 left them after a search in PBEsol, and corrected for its size", "program": "VASP 6.6.1, with our DFT code for the band gap and the permittivities, and pydefect 0.10.1 for the correction"}, "notes": ["Charges from +2 to −4 were calculated, in a supercell of 48 atoms whose images lie 11.2 Å apart. There, at one mean-value k-point, away from Γ, VASP relaxed 24 defect structures with PBEsol, and then, with r²SCAN+rVV10, the best at each charge that the defect held. A relaxation stops, often at its first step in the second functional, once it is predicted to gain under 4 meV more in the first or 8 meV in the second, and that gain is counted. One that runs out of steps may have up to 50 meV left. The size correction (after Kumagai and Oba) uses a static permittivity of 9.8 to 9.9 by axis.", "Only the nearest neighbours are listed, so longer bonds may be left out.", "The remaining notes are on the crystal's structure and ground state.", "The gap in r²SCAN+rVV10 is typically 20 to 30% too narrow, by our tests.", "With spin–orbit coupling a gap in r²SCAN+rVV10 is usually too narrow, so it needn't be nearer the real one than the gap without."], "caution": "Some of these results are doubtful; see the notes after them.", "values": {"host_band_gap_eV": 2.78, "stable_charges": [2, 1, 0, -1, -2], "transition_levels": [{"charges": "+2/+1", "above_valence_band_eV": 0.78, "below_conduction_band_eV": 2.0}, {"charges": "+1/0", "above_valence_band_eV": 1.04, "below_conduction_band_eV": 1.74}, {"charges": "0/-1", "above_valence_band_eV": 1.6, "below_conduction_band_eV": 1.18}, {"charges": "-1/-2", "above_valence_band_eV": 1.89, "below_conduction_band_eV": 0.9}]}, "structure": {"cell": {"a": 5.972, "c": 11.918}, "sites": [["Zn", "2a", 0, 0, 0], ["Zn", "4d", 0, 0.5, 0.25], ["Be", "2b", 0, 0, 0.5], ["Te", "8i", 0.2368, 0.2368, 0.3802]], "relaxed_in": "r²SCAN+rVV10", "starting_structure": "a calculated one from the Alexandria database"}, "ground_state": {"method": "r²SCAN+rVV10", "program": "our DFT code", "energy_above_hull_meV_per_atom": 6, "magnetic_order": "none"}, "notes_on_the_results": {"notes": ["VASP then ran HSE06 on six of the defect's structures and on the perfect cell, with the atoms held. Those are the states that were stable in r²SCAN or might become so, and the hybrid hasn't tested any other charge. The valence-band top is the perfect cell's highest level, moved by r²SCAN's step from its k-point to the true top, and the gap of 2.8 eV is HSE06's by our DFT code. These values leave out spin–orbit coupling, which narrows the ground state's gap by 0.27 eV.", "As the Fermi level rises through the gap, the defect's charge goes from +2 to +1, then 0, then −1, then −2. (+2/+1) lies 0.78 eV above the valence-band top and 2.00 eV below the conduction-band bottom. (+1/0) lies 1.04 eV above the valence-band top and 1.74 eV below the conduction-band bottom. (0/−1) lies 1.60 eV above the valence-band top and 1.18 eV below the conduction-band bottom. (−1/−2) lies 1.89 eV above the valence-band top and 0.90 eV below the conduction-band bottom.", "Counting from the valence-band top, the study from r²SCAN+rVV10's energies, in the same gap, has (+2/+1) at 0.61 eV; (+1/0) at 0.89 eV; (0/−1) at 1.46 eV; (−1/−2) at 1.77 eV.", "At a charge of −2, it has 1 Be at 2.16 Å and 3 Zn at 2.36 to 2.51 Å, where Te had 1 Be at 2.46 Å and 3 Zn at 2.63 Å, and lies 0.6 Å off the site, and one Zn atom has moved 1.7 Å off its site. At a charge of −1, with one unpaired electron and 64% of the atoms' spin on two Zn and one Be, it has 1 Be at 2.24 Å and 3 Zn at 2.46 to 2.63 Å, where Te had 1 Be at 2.46 Å and 3 Zn at 2.63 Å, and lies 0.5 Å off the site, and one Zn atom has moved 1.3 Å off its site. At a charge of 0, it has 1 Be at 2.26 Å and 3 Zn at 2.54 to 2.81 Å, where Te had 1 Be at 2.46 Å and 3 Zn at 2.63 Å, and lies 0.4 Å off the site, and one Zn atom has moved 1.3 Å off its site. At a charge of +1, with one unpaired electron and 54% of the atoms' spin on one Be and one Zn, it has 1 Be at 2.33 Å and 2 Zn at 2.63 Å, where Te had 1 Be at 2.46 Å and 3 Zn at 2.63 Å (of which 1 Zn is now 3.66 Å away), and lies 0.5 Å off the site. At a charge of +2, it has 1 Be at 2.70 Å and 2 Zn at 2.71 to 2.75 Å, where Te had 1 Be at 2.46 Å and 3 Zn at 2.63 Å (of which 1 Zn is now 3.81 Å away), and lies 0.6 Å off the site.", "HSE06 often makes so wide a gap too narrow, by a few tenths of an eV or, in the widest, by over 2 eV, so levels may lie further from one edge or both than is given, and one just inside the true gap may be missed."], "on_the_method": {"known_error": "This sort of defect wasn't checked systematically, but donors' levels deeper than 0.1 eV were 0.3 eV from measured ones on average, and anion vacancies' 0.5 eV."}}, "run_times": {"this_property": ["Our DFT code, r²SCAN single point, 2 runs (8 atoms): 8 s (200 k-points) and 13 s (75 k-points) on 4 vCPUs.", "Our DFT code, r²SCAN single point with band energies, 2 runs (8 atoms, 75 k-points): 8 s (bands at 25 k-points) and 21 s (bands at 49 k-points) on 4 vCPUs.", "Our DFT code, HSE06 single point with band energies (8 atoms, 75 k-points, bands at 4 k-points): 79 s on 16 vCPUs (AMD EPYC).", "Our DFT code, r²SCAN single point with band energies (8 atoms, 5×5×5 k-mesh, bands at 4 k-points): 10 s on 4 vCPUs (AMD EPYC).", "Our DFT code, r²SCAN DFPT Γ-point phonons, permittivity and Born charges with their ground state (8 atoms, 75 k-points, 7×7×7 k-mesh for the density and further k-points of its own for the field's response): 51 s on 16 vCPUs (AMD EPYC).", "pydefect, finite-size charge corrections, 37 runs: 2 to 4 s each on 4 vCPUs, summing to 83 s.", "Its runs, timed or not, include those on the perfect crystal, and the semilocal search for the defect's structures."]}}